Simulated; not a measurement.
{"formula": "Ba2Mg12Pt7", "space_group": "P-6", "property": "relaxed structure and formation energy", "method": {"name": "r²SCAN", "program": "our DFT code", "known_error": "On alloys and other crystals with few anions or none in our tests, it missed measured formation enthalpies by 0.05 eV per atom and volumes by 1.5% on average. Its competing phases and elements may have used any of our builds. Put on one zero, their energies agreed within 0.13 meV per atom in nine of ten, but about one magnetic run in fifty ended in another state."}, "notes": ["A learned potential took the relaxation's first steps, and DFT finished it. No distortion of lower symmetry was looked for, except any that an order of spins or orbitals brings, so the crystal may be unstable against one.", "The values with spin–orbit coupling rest on a further run, with no atom moved. All the others leave it out. In our tests on six compounds, our DFT code and VASP differed by 0.01 eV per atom on average in the coupling's effect on the formation energy.", "The hull is built from a list of measured and predicted phases of these elements, in the same method. Most of those were relaxed by a learned potential and then loosely by DFT, which in a few left the potential's cell as it was.", "In our tests the cohesive energies of 22 transition metals missed by 0.4 eV per atom on average, and a compound carries its elements' errors in proportion.", "The states at the Fermi level are averaged over about 0.1 eV.", "A label such as Ba1 counts that element's sites, in the structure's order.", "The formation energy is relative to bcc Ba, hcp Mg and fcc Pt.", "Our list of phases has no other structure of this formula, so none was compared."], "values": {"formation_energy_eV_per_atom": -0.741, "energy_above_hull_meV_per_atom": 2, "cohesive_energy_eV_per_atom": 3.81, "band_gap_eV": 0.0, "states_at_fermi_level_per_eV_per_atom": 0.32, "unenhanced_sommerfeld_coefficient_mJ_per_K2_per_mol_of_atoms": 0.75, "density_g_per_cm3": 7.42, "volume_Å3_per_atom": 20.58, "magnetic_order": "none", "formation_energy_with_spin_orbit_eV_per_atom": -0.707, "band_gap_with_spin_orbit_eV": 0.0, "states_at_fermi_level_with_spin_orbit_per_eV_per_atom": 0.35, "dimensions_of_bonding": 3, "is_polar": false, "nearest_neighbours_Å": {"Mg–Pt": 2.59, "Ba–Pt": 3.39}, "neighbours": {"Ba1": "6 Pt at 3.39 Å and 12 Mg (6 at 3.60, 3 at 3.70 and 3 at 3.78 Å)", "Ba2": "6 Pt at 3.41 Å and 9 Mg (6 at 3.53 and 3 at 3.68 Å)", "Mg1 and Mg3": "4 Pt at 2.67 to 2.81 Å, 5 Mg at 2.97 to 3.38 Å and 3 Ba at 3.53 to 3.78 Å", "Mg2": "4 Pt (1 at 2.59, 1 at 2.64 and 2 at 2.68 Å), 7 Mg at 2.97 to 3.17 Å and 1 Ba at 3.70 Å", "Mg4": "5 Pt (1 at 2.77, 2 at 2.91 and 2 at 2.95 Å) and 9 Mg at 3.15 to 3.47 Å", "Pt1": "9 Mg (3 at 2.59 and 6 at 2.91 Å) [tricapped trigonal prism]", "Pt2": "7 Mg at 2.64 to 2.95 Å and 2 Ba at 3.41 Å", "Pt3": "7 Mg at 2.68 to 2.81 Å and 2 Ba at 3.39 Å"}, "shortest_distances_of_other_pairs_Å": {"Pt–Pt": 3.88}, "lowest_mixture_of_other_formulas": [{"formula": "Mg2Pt", "space_group": "I4/mcm", "share_of_atoms": 0.714, "formation_energy_eV_per_atom": -0.739, "structure_is_from": "the Materials Project"}, {"formula": "BaMgPt", "space_group": "P4/nmm", "share_of_atoms": 0.286, "formation_energy_eV_per_atom": -0.753, "structure_is_from": "OQMD"}], "energy_above_that_mixture_meV_per_atom": 2}, "structure": {"cell": {"a": 10.873, "c": 4.221}, "sites": [["Ba", "1a", 0, 0, 0], ["Ba", "1d", "1/3", "2/3", 0.5], ["Mg", "3j", 0.099, 0.3863, 0], ["Mg", "3j", 0.3925, 0.2112, 0], ["Mg", "3k", 0.0516, 0.7609, 0.5], ["Mg", "3k", 0.5477, 0.1211, 0.5], ["Pt", "1e", "2/3", "1/3", 0], ["Pt", "3j", 0.0664, 0.6183, 0], ["Pt", "3k", 0.2633, 0.0449, 0.5]], "relaxed_in": "r²SCAN", "before_relaxation": {"source": "a calculated one from the Alexandria database", "space_group": "P-6", "cell": {"a": 10.961, "c": 4.243}, "sites": [["Ba", "1a", 0, 0, 0], ["Ba", "1d", "1/3", "2/3", 0.5], ["Mg", "3j", 0.1013, 0.3875, 0], ["Mg", "3j", 0.3918, 0.2095, 0], ["Mg", "3k", 0.0497, 0.7612, 0.5], ["Mg", "3k", 0.5462, 0.1195, 0.5], ["Pt", "1e", "2/3", "1/3", 0], ["Pt", "3j", 0.0652, 0.617, 0], ["Pt", "3k", 0.2626, 0.0429, 0.5]]}}, "notes_on_the_results": {"notes": ["The relaxed crystal is itself among the listed phases, one from Alexandria.", "No lower state came from starting with parallel spins."]}, "run_times": {"relaxation_and_ground_state": ["The learned potential PET-MAD, first guess at the structure, which DFT may not use (21 atoms): 12 s on 4 vCPUs (AMD EPYC).", "Our DFT code, r²SCAN single point (21 atoms, 54 k-points, spin-polarised): 55 s on 4 vCPUs (AMD EPYC).", "Our DFT code, r²SCAN single point, 4 runs (21 atoms): from 10 s (144 k-points, light settings) to 39 s (144 k-points, spin-polarised, light settings) on 16 vCPUs (Intel Xeon), summing to 89 s.", "Our DFT code, r²SCAN relaxation, 2 runs (21 atoms, 4 steps): 22 s (144 k-points) and 22 s (300 k-points) on 16 vCPUs (AMD EPYC).", "Our DFT code, r²SCAN single point with band energies (21 atoms, 160 k-points, bands at 72 k-points): 25 s on 16 vCPUs (AMD EPYC).", "Our DFT code, r²SCAN single point with density of states (21 atoms, 63 k-points, 504-point k-mesh for the density of states): 24 s on 16 vCPUs (AMD EPYC).", "Our DFT code, r²SCAN+SOC single point with density of states (21 atoms, 63 k-points, 504-point k-mesh for the density of states): 65 s on 16 vCPUs (AMD EPYC).", "Together these used 70 vCPU-minutes."]}}